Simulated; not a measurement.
{"formula": "KMnF3", "space_group": "Imma", "property": "electric field gradients and quadrupole couplings", "method": {"name": "r²SCAN+U (U = 1.7 eV on Mn)", "program": "dft", "known_error": "In our tests on 74 crystals, none a known magnet or with a U, 83 quadrupole couplings lay typically 10% from the measured ones, but small ones can be far off, and in four salts with nearly degenerate d orbitals Fe's Mössbauer splittings were mostly 1.6 to 3 times too large."}, "notes": ["The gradients are for atoms at rest. Vzz is the tensor's principal value of largest size. A coupling is the size of eQVzz/h, for the isotope's tabulated quadrupole moment Q (Stone, IAEA, INDC(NDS)-0833, 2021). A site's number counts its element's sites in the structure's order.", "The gradients are those of the magnetic state, whose order, uneven filling of the orbitals or slight distortion can give a site a gradient or an asymmetry that the structure's symmetry forbids. Where it makes a site's atoms differ, the largest is given. An NQR line leaves out the hyperfine field of that order, which would split it.", "The remaining notes are on the crystal's structure and ground state.", "In our tests on five chlorides and bromides, the gap in r²SCAN with a U was up to 1.5 eV too narrow. We have tested no fluoride, whose gap may be several eV too narrow.", "r²SCAN+U can choose the wrong magnetic order, or give one to a crystal that really has none."], "structure": {"cell": {"a": 5.907, "b": 8.34, "c": 5.954}, "sites": [["K", "4e", 0, 0.25, 0.4973], ["Mn", "4a", 0, 0, 0], ["F", "4e", 0, 0.25, 0.9506], ["F", "8g", 0.25, 0.0259, 0.25]], "relaxed_in": "r²SCAN+U (U = 1.7 eV on Mn)", "starting_structure": "a calculated one from the Materials Project"}, "values": {"sites": {"K": {"Vzz_1e21_V_per_m2": -0.57, "asymmetry": 0.32, "isotope": "39K", "quadrupole_coupling_size_MHz": 0.834, "highest_NQR_line_MHz": 0.424}, "Mn": {"Vzz_1e21_V_per_m2": 0.3, "asymmetry": 0.42, "Vzz_axis": "along a", "isotope": "55Mn", "quadrupole_coupling_size_MHz": 2.38, "highest_NQR_line_MHz": 0.693}, "F1": {"Vzz_1e21_V_per_m2": 5.85, "asymmetry": 0.04}, "F2": {"Vzz_1e21_V_per_m2": 5.84, "asymmetry": 0.0}}}, "ground_state": {"method": "r²SCAN+U", "program": "dft", "energy_above_hull_meV_per_atom": 0, "magnetic_order": "antiferromagnetic"}, "notes_on_the_results": {"notes": ["By Löwdin's projections, Mn's d orbitals hold 5.21 electrons, and dxy + dx²−y² − (dxz + dyz)/2 − dz² is 0.00, with z along the axis of Vzz. These counts move charge from anions to cations, so they compare only between sites with like neighbours, and to about 0.03 electron. A positive imbalance makes Vzz more positive, but uneven p orbitals, which aren't counted, often outweigh it."]}, "run_times": {"this_property": ["r²SCAN+U single point with electric field gradients (10 atoms, 300 k-points, spin-polarised): 9 s on 16 vCPUs (AMD EPYC).", "r²SCAN+U single point (10 atoms, 300 k-points, spin-polarised): 23 s on 16 vCPUs (Intel Xeon).", "Together these used 8.5 vCPU-minutes."]}}